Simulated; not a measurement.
{"formula": "Na3PS4", "space_group": "I-43m", "property": "electric field gradients and quadrupole couplings", "method": {"name": "r²SCAN", "program": "dft", "known_error": "In our tests on 74 crystals, 83 quadrupole couplings of various elements lay typically 10% from the measured ones, and within 25% four times in five, though small ones can be far off."}, "notes": ["The gradients are for atoms at rest. Vzz is the tensor's principal value of largest size. A coupling is the size of eQVzz/h, for the isotope's tabulated quadrupole moment Q (Stone, IAEA, INDC(NDS)-0833, 2021).", "The remaining notes are on the crystal's structure and ground state.", "The gap in r²SCAN is typically 20 to 30% too narrow, by our tests."], "structure": {"cell": {"a": 6.977}, "sites": [["Na", "6b", 0, 0.5, 0.5], ["P", "2a", 0, 0, 0], ["S", "8c", 0.1705, 0.1705, 0.1705]], "relaxed_in": "r²SCAN", "starting_structure": "a calculated one from the Open Quantum Materials Database"}, "values": {"sites": {"Na": {"Vzz_1e21_V_per_m2": -1.14, "asymmetry": 0.0, "Vzz_axis": "along ⟨100⟩", "isotope": "23Na", "quadrupole_coupling_size_MHz": 2.87, "highest_NQR_line_MHz": 1.44}, "P": {"Vzz_1e21_V_per_m2": 0.0}, "S": {"Vzz_1e21_V_per_m2": 19.6, "asymmetry": 0.0, "isotope": "33S", "quadrupole_coupling_size_MHz": 32.9, "highest_NQR_line_MHz": 16.5}}}, "ground_state": {"method": "r²SCAN", "program": "dft", "energy_above_hull_meV_per_atom": 6, "magnetic_order": "none"}, "notes_on_the_results": {"notes": ["Among the atoms of Na, Vzz lies along 3 different directions.", "The remaining notes are on the crystal's structure and ground state.", "The crystal lies 6 meV per atom above another structure of this formula, a measured one (COD 7229732) in space group P-42_1c."]}, "run_times": {"this_property": ["r²SCAN single point with electric field gradients (8 atoms, 6×6×6 k-mesh): 4 s on 4 vCPUs (AMD EPYC)."]}}